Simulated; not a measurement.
{"formula": "Ba2Cu5F14", "space_group": "C2/c", "property": "magnetic ordering temperature, exchange couplings and magnons", "method": {"name": "r²SCAN+U (U = 3 eV on Cu) fit to collinear orders' energies, with a classical Monte Carlo", "program": "The DFT code and UppASD 6.0.2", "known_error": "Our tests had too few crystals with such spins to give its error."}, "notes": ["The couplings are from the energies of collinear orders, with the relaxed crystal held. 21 runs were made, in cells of up to 84 atoms. The k-meshes have 12 to 24 points.", "The Curie–Weiss temperature is much rougher than an ordering temperature, and can have the wrong sign where couplings compete.", "With the same couplings, quantum spins S would have mean-field and Curie–Weiss temperatures (S + 1)/S times as large as these classical ones.", "With a U the couplings and magnons may still be too strong. Classical spins order too low, which can hide that in the temperature.", "An element's sites are numbered as they come in the structure.", "The remaining notes are on the crystal's structure and ground state.", "In our tests on five chlorides and bromides, the gap in r²SCAN with a U was up to 1.5 eV too narrow. We have tested no fluoride, whose gap may be several eV too narrow.", "r²SCAN+U can choose the wrong magnetic order, or give one to a crystal that really has none."], "caution": "Some of these results are doubtful; see the notes after them.", "values": {"neel_temperature_K": null}, "structure": {"cell": {"a": 18.14, "b": 6.646, "c": 10.312, "beta": 117.21}, "sites": [["Ba", "8f", 0.1633, 0.1138, 0.1307], ["Cu", "4e", 0, 0.1485, 0.25], ["Cu", "8f", 0.0352, 0.3591, 0.6401], ["Cu", "8f", 0.1744, 0.3824, 0.4912], ["F", "8f", 0.0307, 0.0735, 0.6403], ["F", "8f", 0.0354, 0.3517, 0.1291], ["F", "8f", 0.0771, 0.3735, 0.8859], ["F", "8f", 0.11, 0.1466, 0.3953], ["F", "8f", 0.1417, 0.3397, 0.6438], ["F", "8f", 0.2233, 0.3614, 0.3638], ["F", "8f", 0.25, 0.4191, 0.1049]], "relaxed_in": "r²SCAN+U (U = 3 eV on Cu)", "starting_structure": "a measured one from the Crystallography Open Database"}, "ground_state": {"method": "r²SCAN+U", "program": "dft", "energy_above_hull_meV_per_atom": 0, "magnetic_order": "antiferromagnetic"}, "notes_on_the_results": {"notes": ["Without a U, this fit gave KCuF₃ five times its measured temperature, so with spins on Cu none of the figures below is given as a value.", "They are fitted to E = −Σ J e·e over pairs of unit vectors, so a positive J favours parallel spins. There are 16 couplings, out to 5.6 Å, which take in those of longer bonds. Of the couplings, 10 are too small to tell from none, and taken as none. The fit misses the energies by 0.08 meV per spin, where those energies span 9.0 meV per spin. With only 7 of the couplings it misses by 0.24, so the others may be standing in for something else, and the results are rough. The spins are Cu1 1.0, Cu2 1.0 and Cu3 1.0 μB, by the orders' net moments.", "The chief couplings in meV, each with the first atom's number of such neighbours and how their spins lie: Cu2–Cu2 −0.25 (1 at 3.07 Å, parallel); Cu1–Cu3 −3.20 (2 at 3.38 Å, opposed); Cu2–Cu3 −4.98 (1 at 3.51 Å, opposed), +0.60 (1 at 3.81 Å, parallel); Cu1–Cu2 −0.81 (2 at 3.61 Å, opposed), −1.99 (2 at 3.71 Å, opposed).", "All of one atom's couplings add up to: Cu1 +12.0, Cu2 +8.13, Cu3 +8.78 meV. In such a sum each counts as positive where it favours this order. In the model, parallel spins lie 8.8 meV per spin above this order, with the structure held.", "In the model this order is stable against every small turn, so no spiral, canting or other order lies lower.", "In a classical Monte Carlo (UppASD) it orders at 12 K, against 36 K in mean field. In one direction its order has next to no stiffness, since its layers or chains are hardly coupled or since couplings cancel, and a lone layer or chain of such spins never quite orders. So the Monte Carlo's figure is only an estimate: the temperature at which the order spreads across the finite sample that was simulated, or across one of its layers. Whether and where the real crystal orders would depend on its anisotropy and on quantum fluctuations, which are left out. The Curie–Weiss temperature is −33 K.", "Magnons, by UppASD's linear spin-wave theory without anisotropy: their band is 22 meV wide, and long waves travel at 4.6 km/s in the fastest direction. The long waves' speed in the slowest direction couldn't be settled."]}, "run_times": {"this_property": ["r²SCAN+U single point, 21 runs (spin-polarised): from 23 s (42 atoms, 24 k-points) to 84 s (84 atoms, 12 k-points) on 16 vCPUs (AMD EPYC), summing to 16 min.", "UppASD, classical Heisenberg Monte Carlo temperature scan with the model's ground state and spin waves (10 spins and 22 couplings per cell, supercells of some thousands of spins): 43 s on 16 vCPUs (AMD EPYC).", "Together these used 4.6 vCPU-hours."]}}